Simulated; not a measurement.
{"formula": "SrMoO4", "space_group": "Cmcm", "property": "electronic permittivity and Born charges", "method": {"name": "HSE06 perturbation theory, with the ions held, on the structure from r²SCAN", "program": "dft", "known_error": "In our tests of HSE06 on 19 crystals without moments, the electronic permittivity was typically 2% from the measured one, and at worst 35% too low."}, "notes": ["The indices and the reflectance, at normal incidence, hold well below the gap and above the vibrations, and the polarisability is by Clausius and Mossotti's relation. A single permittivity is a mean over directions, and the single index and the reflectance follow from the mean electronic permittivity. The principal indices are listed lowest first, and the birefringence is their spread.", "Tensors have x along a and y in the plane of a and b, and a Born tensor is that of the atom at its site's listed position, with a row for each direction of the field. An element's sites are numbered in the structure's order.", "The structure's stability wasn't tested in HSE06.", "The remaining notes are on the crystal's structure and ground state.", "In a wide-gap oxide of Ti, V, Nb, Ta, Mo or W, the gap in r²SCAN is typically 0 to 15% below the measured edge of absorption, by our tests."], "structure": {"cell": {"a": 7.632, "b": 6.79, "c": 7.669}, "sites": [["Sr", "4c", 0, 0.1236, 0.25], ["Mo", "4c", 0, 0.6313, 0.25], ["O", "8f", 0, 0.2106, 0.5669], ["O", "8g", 0.1847, 0.474, 0.25]], "relaxed_in": "r²SCAN", "starting_structure": "a calculated one from the Open Quantum Materials Database"}, "values": {"electronic_permittivity": 2.98, "refractive_index": 1.73, "principal_refractive_indices": [1.7, 1.706, 1.774], "birefringence": 0.074, "reflectance_below_the_gap": 0.071, "electronic_polarisability_Å3_per_formula_unit": 9.44, "electronic_permittivity_tensor": [[2.89, 0, 0], [0, 3.15, 0], [0, 0, 2.91]], "born_charges_e": [{"site": "Sr", "mean": 2.71, "tensor": [[2.52, 0, 0], [0, 2.95, 0], [0, 0, 2.67]]}, {"site": "Mo", "mean": 3.91, "tensor": [[3.7, 0, 0], [0, 4.26, 0], [0, 0, 3.77]]}, {"site": "O1", "mean": -1.72, "tensor": [[-0.76, 0, 0], [0, -1.88, -0.82], [0, -1.07, -2.53]]}, {"site": "O2", "mean": -1.59, "tensor": [[-2.34, 0.8, 0], [0.9, -1.72, 0], [0, 0, -0.69]]}]}, "measured": ["Measured on SrMoO4 (scheelite, I41/a): refractive index 1.94 (single crystal).", "Measured on SrMoO4 (I41/a): refractive index 1.91 (at 589 nm)."], "ground_state": {"method": "r²SCAN", "program": "dft", "energy_above_hull_meV_per_atom": 64, "magnetic_order": "none"}, "notes_on_the_results": {"notes": ["The remaining notes are on the crystal's structure and ground state.", "The crystal lies 64 meV per atom above another structure of this formula, one from the Materials Project in space group I4_1/a."]}, "run_times": {"this_property": ["HSE06 single point (12 atoms, 16 k-points): 14 s on 16 vCPUs (Intel Xeon).", "HSE06 DFPT permittivity and Born charges with their ground state (12 atoms, 16 k-points, further k-points of its own for the field's response): 48 s on 16 vCPUs (Intel Xeon).", "Together these used 17 vCPU-minutes."]}}